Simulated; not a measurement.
{"step": "TiI4* + Si* → TiI3* + SiI*", "face": "C49-TiSi₂(021)", "about": "Part of a network of reactions for the thermal atomic layer deposition of TiSi2 on itself. The slab was cut from the crystal at rev-vdW-DF2's lattice (a = 3.537, b = 13.585, c = 3.572 Å), and is 8.6 Å thick, with its lowest 56% of atoms held and Si outermost. In rev-vdW-DF2 it had the lowest surface energy, by only 0.1%, of 34 endings of 9 low-index faces that aren't polar, each in its smallest cell, at chemical potentials midway between those of the film's equilibria with its two neighbouring solids. In rev-vdW-DF2's tests of this slab with Cl, CO and an adatom, a finer k-mesh than the energies' moved an energy of adsorption by up to 0.010 eV (0.7%), a wider cell (where the site was the same) by 0.01 eV (0.8%), and more held layers by 0.04 eV (3.3%), where the percentages are of those energies' mean size. By rev-vdW-DF2's static energies this ending would take up more Si even at the film's Si-poor limit, so a lone fragment here binds to a face that would probably be partly covered. The solid TiSi2 of a cycle's reactions is the usual form, against which this one's static energy is -0.015 eV an atom in rev-vdW-DF2. The film is taken to be this form of the crystal, though it may grow in another, or be amorphous.", "method": "Plane-wave PAW DFT in our DFT code. rev-vdW-DF2 made the structures and vibrations, from starts that learned potentials proposed, and r²SCAN+rVV10, optB88-vdW and RPBE are single points on those structures. optB88-vdW is close kin to rev-vdW-DF2, so their agreement shows little, and RPBE has no dispersion, so it binds large fragments too weakly. A star marks what is adsorbed. Each fragment is alone in its cell on a clean face, where a film that grows is crowded and rough. Energies are electronic, with no zero-point energy unless they say so. The slab is Ti30Si60, with its lowest 50 atoms held, in a cell of 1.36 nm² by 25 Å, with a dipole correction. Its k-mesh is 2×2 shifted for structures and 3×3 for energies, which are extrapolated from a Gaussian smearing of 0.2 eV. Each energy had a search for lower electronic states. rev-vdW-DF2's also tested for a magnet, and the other methods have spin only where it found one. Wavenumbers are with the slab held still, so by the reduced mass the stretch of a bond to one of its atoms is too low, by up to about half where that atom is much the lighter. Reactants and products are each at their lowest found, and apart, from runs that aren't among those timed here. For a metal complex that any cycle doses, a whole silane, H2, O2, O3 and N2O, that is only among the forms in which it lands from the gas. Atoms count as bonded within 1.22 times the sum of their covalent radii plus 0.1 Å, and hollows of different stacking aren't told apart.", "search": "The learned potential PET-MAD began 18 scans and 40 guesses with the bonds half made, and refined the lowest, which it also tried at 24 other places. Another learned potential climbed from 32 copies of the lowest tops. DFT tried 3 of the lowest paths, and a lower one may exist. Moves between sites and conformers are taken to be faster than the step. One calculator jumped between all these structures, which is the likely cause of any warning on its trajectory's energy.", "known_errors": ["Against 15 barriers of small molecules on Ru, Rh, Ir and NiAl, derived from measurements (three are those of functionals that match molecular beams, one of them RPBE), the mean absolute error was 0.41 eV (46% of the mean size) in rev-vdW-DF2, 0.50 (55%) in r²SCAN+rVV10, 0.35 (39%) in optB88-vdW and 0.16 (18%) in RPBE. On average rev-vdW-DF2 put the 7 from the gas 0.56 eV (77%) too low, the 5 splittings on the surface 0.29 eV (31%) too low and the 3 recombinations 0.28 eV (22%) too high. In rev-vdW-DF2, 29 differences between them of over 0.2 eV (0.87 on average) were 58% off, and 86% had the right sign. So rev-vdW-DF2 missed our pass mark (0.2 eV and 25%, with differences under 50% off and 85% right in sign). RPBE met it. Trends between faces are barely tested. No measured case had a halogen, a precursor or a large ligand, or was on Mo or a silicide.", "In all 26 whole reactions that were checked against tabulated enthalpies (of metal halides, carbonyls and RuO₄), all four methods put the way from the gaseous precursor to the film too far uphill, by a mean 1.6 to 1.9 eV a molecule (47% to 57% of the mean size). Their spread doesn't show this error, and how it's shared among the steps is unknown.", "A random 162 steps were searched again on PET-MAD alone, about three times as hard and from another seed. In rev-vdW-DF2 its top was over 0.1 eV lower (about 14% of a typical barrier) in 24, and that much higher in 11. Only 10 of the lower ones were converged saddles that lead to the products, and those were at most 0.5 eV lower.", "As a test of the program alone, VASP made r²SCAN+rVV10 single points on the same structures for 1099 steps of smaller fragments without spin. Its barriers differed from our DFT code's by a mean 0.004 eV (0.6% of their mean size), and by at most 0.03."], "outcome": "The top is a saddle that was converged on DFT's forces, with a negative curvature along its mode. DFT relaxations from its two sides gave the structures before and after it. Those could stop at 0.05 eV/Å, so either may be a shelf and no true minimum.", "top_above_the_reactants_eV": {"rev-vdW-DF2": 0.41, "r²SCAN+rVV10": 0.42, "optB88-vdW": 0.37, "RPBE": 0.13, "range": "0.29 eV, 87% of their mean size (0.05 eV without RPBE)"}, "reaction_energy_eV": {"rev-vdW-DF2": -0.37, "r²SCAN+rVV10": -0.27, "optB88-vdW": -0.18, "RPBE": -0.54, "range": "0.36 eV, 106% of their mean size (0.19 eV without RPBE)", "signs": "agree"}, "rates": {"about": "By transition-state theory, at kT/h over the highest in free energy of the top and the two sides, with no tunnelling, diffusion or count of equivalent paths. Where two fragments meet, a constant is per site, and is to be multiplied by both coverages. The adsorbate's atoms vibrate harmonically on a rigid slab, with imaginary modes and those under 50 cm⁻¹ raised to that, which understates the entropy of what is loosely bound.", "°C": [200, 300, 400], "forward": {"rev-vdW-DF2_zero_point_change_to_the_top_eV": 0.0, "rev-vdW-DF2_prefactor_over_the_top_at_300_°C_per_s": "2.4e+12", "log10_rate_constant_per_s": {"rev-vdW-DF2": [8.0, 8.7, 9.3], "r²SCAN+rVV10": [7.9, 8.7, 9.3], "optB88-vdW": [8.5, 9.2, 9.6], "RPBE": [11.0, 11.2, 11.4], "range": [3.1, 2.5, 2.1], "range_without_RPBE": [0.6, 0.5, 0.3]}}, "backward": {"rev-vdW-DF2_zero_point_change_to_the_top_eV": 0.0, "rev-vdW-DF2_prefactor_over_the_top_at_300_°C_per_s": "1.2e+12", "log10_rate_constant_per_s": {"rev-vdW-DF2": [3.8, 5.2, 6.2], "r²SCAN+rVV10": [4.7, 6.0, 6.9], "optB88-vdW": [6.2, 7.3, 8.0], "RPBE": [4.9, 6.2, 7.1], "range": [2.4, 2.1, 1.8], "range_without_RPBE": [2.4, 2.1, 1.8]}}}, "in_rev-vdW-DF2": {"apart": {"TiI4*": "Ti to 2 Si and 1 Ti; I to 1 Si and 2 Ti (×2); I to 1 Si (×2)", "Si*": "Si to 2 Si and 2 Ti", "TiI3*": "Ti to 3 Si and 3 Ti; I to 1 Ti (×3)", "SiI*": "Si to 4 Si and 2 Ti"}, "along_the_path": {"before": {"eV_against_the_top_on_the_structures_mesh": -0.28, "parting_Ti1–I4_Å": 2.83, "forming_I4–Si6_Å": 4.27, "bonded": "Ti to 2 Si and 1 Ti; I to 1 Si (×2); I to 1 Si and 2 Ti; Si to 2 Si and 2 Ti"}, "top": {"eV_against_the_top_on_the_structures_mesh": 0.0, "parting_Ti1–I4_Å": 3.54, "forming_I4–Si6_Å": 2.56, "bonded": "Ti to 2 Si; I to 1 Si; I to 1 Si and 2 Ti; Si to 2 Si and 1 Ti"}, "after": {"eV_against_the_top_on_the_structures_mesh": -0.21, "parting_Ti1–I4_Å": 5.28, "forming_I4–Si6_Å": 2.46, "bonded": "Ti to 2 Si and 1 Ti; I to 1 Si and 2 Ti; Si to 2 Si and 1 Ti"}}, "at_the_top": {"bonds_to_the_slab_Å": {"Ti1–Si(s)": [2.5, 2.6], "I2–Si(s)": [3.12], "I3–Ti(s)": [2.89, 2.92], "I3–Si(s)": [3.08], "Si6–Si(s)": [2.28, 2.31], "Si6–Ti(s)": [2.65]}, "own_bonds_Å": {"Ti1–I2": 2.67, "Ti1–I3": 2.85, "Ti1–I5": 2.63, "I4–Si6": 2.56}, "bader_charge_e": -0.26, "bader_charges_e": {"Ti1": 1.37, "I2": -0.42, "I3": -0.46, "I4": -0.37, "I5": -0.46, "Si6": 0.08}, "work_function_eV": {"clean": 4.95, "with_it": 5.19}, "d_band_centre_of_the_bonded_atoms_when_clean_eV": 1.01, "largest_move_of_a_slab_atom_Å": 1.23, "wavenumbers_cm-1": "34i 19 26 33 42 49 62 78 82 91 96 114 120 169 247 267 324 365", "structure_Å": "Ti1 0.00 0.00 1.84; I2 0.36 2.27 3.20; I3 -2.78 -0.30 1.27; I4 3.28 -0.50 3.05; I5 -0.43 -1.98 3.52; Si6 4.40 -1.66 1.06; Si(s) -0.88 1.95 0.36; Si(s) 1.13 -1.31 0.03; Ti(s) -4.04 0.91 -1.03; Ti(s) -1.38 -1.45 -1.01; Ti(s) 3.43 -1.25 -1.37; Si(s) 6.03 -1.00 -0.38; Si(s) 3.69 -3.66 0.13"}}, "doubts": ["Some of these results are doubtful; see the notes after them."], "notes_on_the_results": {"doubts": ["TiI4* moves an atom of the slab by 1.38 Å, so it doesn't simply lie on the face as that was cut.", "The top moves an atom of the slab by 1.23 Å, so it doesn't simply lie on the face as that was cut."]}, "run_times": ["a search for a fragment's poses with the learned potential PET-MAD (95 atoms): 1,174 s on 16 vCPUs (AMD EPYC).", "a search for a step's saddles with the learned potential PET-MAD (96 atoms): 1,310 s on 16 vCPUs (AMD EPYC).", "rev-vdW-DF2 search for a saddle and its ends in our DFT code, with the learned potential PET-MAD choosing the steps, 2 runs (96 atoms): 822 to 1,127 s each on 16 vCPUs (Intel Xeon).", "rev-vdW-DF2 relaxation of a slab in our DFT code (90 atoms): 52 s on 16 vCPUs (Intel Xeon).", "rev-vdW-DF2 single point on a slab in our DFT code, with a search for lower electronic states, 3 runs (90 to 96 atoms): 31 to 283 s each on 16 vCPUs (AMD EPYC, Intel Xeon).", "r²SCAN+rVV10 single point on a slab in our DFT code, with a search for lower electronic states, 2 runs (90 to 96 atoms): 119 to 160 s each on 16 vCPUs (AMD EPYC).", "optB88-vdW single point on a slab in our DFT code, with a search for lower electronic states, 2 runs (90 to 96 atoms): 33 to 44 s each on 16 vCPUs (AMD EPYC).", "RPBE single point on a slab in our DFT code, with a search for lower electronic states, 2 runs (90 to 96 atoms): 44 to 128 s each on 16 vCPUs (AMD EPYC, Intel Xeon).", "searches for saddles and their ends with a learned potential, and not DFT (96 atoms): 19 s on one shared H100.", "rev-vdW-DF2 force constants of an adsorbate by finite differences in our DFT code (96 atoms): 1,522 s on 16 vCPUs (Intel Xeon)."]}